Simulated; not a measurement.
{"formula": "Sr2CuCrO3S", "space_group": "P4/nmm", "property": "lattice thermal conductivity", "of": {"temperature_K": 600}, "method": {"name": "the phonons' Boltzmann equation with three-phonon, four-phonon and isotope scattering but none by spins, and wave-like tunnelling between branches, on forces from r²SCAN", "program": "The DFT code, phono3py 4.13 and FourPhonon 1.3, with our own scripts for the force constants", "known_error": "In our tests near 300 K, some in PBEsol, crystals that were too anharmonic for this method or had imaginary modes came out at 0.3 to 4 times the measured value."}, "notes": ["The crystal is taken as perfectly ordered, and any mixing of its elements on one kind of site, as in a solid solution, would usually lower the conductivity, and greatly if their masses differ widely.", "An element's sites are numbered in the order in which the structure lists them.", "Wavevectors q are in the reciprocal axes of the conventional cell.", "The remaining notes are on the crystal's structure and ground state.", "r²SCAN can choose the wrong magnetic order, or give one to a crystal that really has none."], "caution": "Some of these results are doubtful; see the notes after them.", "values": {"conductivity_W_per_m_K": null}, "structure": {"origin_choice": 2, "cell": {"a": 3.901, "c": 15.342}, "sites": [["Sr", "2c", 0.25, 0.25, 0.1855], ["Sr", "2c", 0.25, 0.25, 0.4122], ["Cu", "2a", 0.75, 0.25, 0], ["Cr", "2c", 0.25, 0.25, 0.6945], ["O", "2c", 0.25, 0.25, 0.5719], ["O", "4f", 0.75, 0.25, 0.2895], ["S", "2c", 0.25, 0.25, 0.9087]], "relaxed_in": "r²SCAN", "starting_structure": "a calculated one from the Materials Project"}, "ground_state": {"method": "r²SCAN", "program": "dft", "energy_above_hull_meV_per_atom": 25, "magnetic_order": "antiferromagnetic"}, "notes_on_the_results": {"notes": ["The conductivity isn't settled, since at 600 K the calculated widths of its phonons are on average 14.6% of their frequencies, and we trust this perturbation theory only up to 8%. Without four-phonon scattering, whose calculated rates are unsure once they are so high, the mean width would be 6.7%. The fitted force constants give no imaginary phonon.", "The solution itself came to 1.19 W/(m K), as a mean over directions. That and the figures below may be far off, and count as no values. In our tests, crystals that were too anharmonic mostly came out at 0.4 to 0.9 times their measured conductivities, but CuI at 4 times. The force constants were fitted to the forces in 34 randomly displaced supercells, with Born charges found by perturbation theory with PBEsol+U, on the crystal as relaxed in that, with a U of 2.8 eV on Cr.", "By direction, the solution came to 1.41 W/(m K) in the plane of a and b, and 0.76 along c.", "The forces are those of the antiferromagnetic state that was calculated, at 0 K. Its spins then have less symmetry than the crystal, so the fit averages the force constants over their domains, and misses the harmonic forces by 0.8%. Heat that the spins carry is left out, and so is their scattering of phonons. That scattering would lower the lattice's part, above all where the spins are disordered. In our test at 300 K, MnF₂, MnO and MnTe, and NiO and Fe₂O₃ with a U, came out at 0.7 to 1.4 times their measured conductivities, but Cr₂O₃ at 3.4 times.", "The heat capacity is 2.72 MJ/(m³ K). In displacements as large as classical thermal motion's, the cubic forces are 24% of the harmonic ones. The strongest bonds set that figure, which says little of a loosely held atom. Over all the modes, most of which carry little heat, the phonons' widths are on average 14.6% of their frequencies, and would be 6.7% without four-phonon scattering. Four-phonon collisions make 26% of the scattering of those that carry the heat.", "Half of the heat is carried by phonons below 105 cm⁻¹, and nine tenths below 407, in a spectrum that reaches 713 and whose widest gap runs from 478 to 520. Half is carried by free paths of over 1.6 nm, in modes that hold 2.3% of the heat capacity. Half is carried by phonons that are faster than 2.5 km/s, and half by those that live longer than 0.83 ps. These medians follow whichever modes still carry the heat, so more scattering can raise them.", "By frequency, in steps of 100 cm⁻¹ from zero, the shares of the heat are 49, 18, 10, 13, 4 and 4%, with 3% above 600. By branch, counted from the lowest at each wavevector, the first 6 carry 17, 16, 9, 2, 2 and 0%, and the other 42 together 54%.", "These are the 8 modes with the largest shares of the heat on this mesh of 507 wavevectors, each with its number of equivalent wavevectors, its frequency, speed and lifetime, and their joint share: branch 1 at q = (1/13, 0, 0), ×4, 22 cm⁻¹, 3.4 km/s, 14 ps, 4.7%; branch 3 at q = (0, 0, 1/3), ×2, 35 cm⁻¹, 4.6 km/s, 12 ps, 4.5%; branch 1 at q = (1/13, 0, 1/3), ×8, 29 cm⁻¹, 2.5 km/s, 12 ps, 4.1%; branch 2 at q = (1/13, 0, 1/3), ×8, 33 cm⁻¹, 3.0 km/s, 7.1 ps, 3.7%; branch 2 at q = (1/13, 0, 0), ×4, 23 cm⁻¹, 3.4 km/s, 11 ps, 3.6%; branch 1 at q = (1/13, 1/13, 0), ×4, 31 cm⁻¹, 3.3 km/s, 9.6 ps, 2.7%; branch 3 at q = (1/13, 0, 0), ×4, 41 cm⁻¹, 5.7 km/s, 2.5 ps, 2.4%; branch 1 at q = (0, 0, 1/3), ×2, 24 cm⁻¹, 3.2 km/s, 9.8 ps, 1.8%. The modes nearest Γ also stand for the longer waves that the mesh misses, so their shares, and those of the lowest frequencies, depend on the mesh. The four-phonon rates are sampled at random, so the lifetime and share of a mode that is scattered mostly that way can be far off.", "It would be 44% higher without four-phonon scattering, the same with one isotope of each element, and the same by relaxation times, which treat every collision as resisting the flow. Tunnelling between modes gives 30% of it, or 0.36 W/(m K), which is left out of the shares of the heat above. Our own correction for the longest sound waves, which phono3py's mesh samples poorly, gives 9% of the conductivity. In grains of 100 nm, whose walls scatter every phonon, it is 1.10 W/(m K), or 92% as much. That includes 0.36 W/(m K) of tunnelling, which was calculated again with the walls' scattering added to the modes' widths. Of the heat in those grains, tunnelling aside, half is carried below 122 cm⁻¹ and nine tenths below 432, and the lowest three branches carry 35%. With tunnelling, the conductivity within such a grain is 1.32 W/(m K) along a, 1.32 along b and 0.65 along c. Tunnelling isn't calculated again for the mean values without four-phonon scattering and with one isotope of each element, but is held at 0.36 W/(m K).", "By the fitted force constants, the lowest optical mode at Γ is 60 cm⁻¹, moving the atoms mostly perpendicular to c, with 52% of its kinetic energy on Sr (35% on Sr1 and 17% on Sr2), 15% on Cr, 14% on Cu and 12% on O (10% on O2); and the lowest mode of the waves that double the cell, at Z, is 35 cm⁻¹, moving the atoms mostly perpendicular to c, with 42% of its kinetic energy on Cu, 30% on Sr (24% on Sr1) and 13% on S. Under 40 cm⁻¹ the fit can be off by tens of cm⁻¹, and can hide a weak instability. A mode can be low because its atoms are heavy, so these shares needn't show which atom is held most loosely.", "At 600 K its phonons are strongly damped. Heat then also shifts their frequencies, which is left out, and can change the value by a third or more.", "A separate calculation of its harmonic spectrum, by frozen waves, found no imaginary mode at its own wavevectors.", "The remaining notes are on the crystal's structure and ground state.", "Without a U, the gap in r²SCAN of a compound with moments on an open d shell can be several times too narrow."]}, "run_times": {"this_property": ["Drawing of randomly displaced supercells: 2 s on 4 vCPUs (Intel Xeon).", "r²SCAN single point, 38 runs (spin-polarised): from 24 s (96 atoms, 3 k-points) to 4.6 min (160 atoms, 4 k-points) on 16 vCPUs, summing to 61 min.", "PBEsol+U single point (32 atoms, 18 k-points, spin-polarised): 28 s on 4 vCPUs (AMD EPYC).", "PBEsol+U single point (32 atoms, 100 k-points, spin-polarised): 29 s on 16 vCPUs (AMD EPYC).", "PBEsol+U relaxation (32 atoms, 18 k-points, spin-polarised, 7 steps): 13 s on 16 vCPUs (AMD EPYC).", "PBEsol+U single point with band energies, 4 runs (32 atoms, 100 k-points, spin-polarised): from 22 s (bands at 5 k-points) to 47 s (bands at 47 k-points) on 16 vCPUs, summing to 2.1 min.", "PBEsol+U DFPT permittivity and Born charges with their ground state (32 atoms, 32 k-points, further k-points of its own for the field's response, spin-polarised): 1.7 min on 16 vCPUs (AMD EPYC).", "phono3py and FourPhonon, phonon Boltzmann transport with three-phonon scattering and randomly sampled four-phonon processes, after a fit of force constants to given forces (16 atoms, 507 three-phonon q-points): 3.5 min on 16 vCPUs (Intel Xeon).", "Together these used 19 vCPU-hours."]}}